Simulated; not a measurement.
{"formula": "Y4Ni3MnO12", "space_group": "P-1", "property": "electric field gradients and quadrupole couplings", "method": {"name": "r²SCAN+U (U = 2.4 eV on Ni and 1.7 eV on Mn)", "program": "our DFT code", "known_error": "In our tests on 74 crystals, none a known magnet or with a U, 83 quadrupole couplings lay typically 10% from the measured ones, but small ones can be far off, and in four salts with nearly degenerate d orbitals Fe's Mössbauer splittings were mostly 1.6 to 3 times too large."}, "notes": ["The gradients are for atoms at rest. Vzz is the tensor's principal value of largest size. A coupling is the size of eQVzz/h, for the isotope's tabulated quadrupole moment Q (Stone, IAEA, INDC(NDS)-0833, 2021). A site's number counts its element's sites in the structure's order.", "The gradients are those of the magnetic state, whose order, uneven filling of the orbitals or slight distortion can give a site a gradient or an asymmetry that the structure's symmetry forbids. Where it makes a site's atoms differ, the largest is given. An NQR line leaves out the hyperfine field of that order, which would split it.", "The remaining notes are on the crystal's structure and ground state.", "In our tests on oxides, the gap in r²SCAN with a U missed measured ones by 0.5 eV on average, and was about as often too wide as too narrow.", "r²SCAN+U can choose the wrong magnetic order, or give one to a crystal that really has none."], "caution": "Some of these results are doubtful; see the notes after them.", "values": {"sites": {"Y1": {"Vzz_1e21_V_per_m2": -6.92, "asymmetry": 0.14}, "Y2": {"Vzz_1e21_V_per_m2": -6.77, "asymmetry": 0.28}, "Ni1": {"Vzz_1e21_V_per_m2": 1.31, "asymmetry": 0.92, "isotope": "61Ni", "quadrupole_coupling_size_MHz": 5.13, "highest_NQR_line_MHz": 2.9}, "Ni2": {"Vzz_1e21_V_per_m2": 0.93, "asymmetry": 0.44, "isotope": "61Ni", "quadrupole_coupling_size_MHz": 3.64, "highest_NQR_line_MHz": 1.88}, "Ni3": {"Vzz_1e21_V_per_m2": -2.76, "asymmetry": 0.26, "isotope": "61Ni", "quadrupole_coupling_size_MHz": 10.8, "highest_NQR_line_MHz": 5.47}, "Mn": {"Vzz_1e21_V_per_m2": 1.01, "asymmetry": 0.6, "Vzz_axis": "at 84° to its shortest bond (to O)", "isotope": "55Mn", "quadrupole_coupling_size_MHz": 8.02, "highest_NQR_line_MHz": 2.27}, "O1": {"Vzz_1e21_V_per_m2": 11.4, "asymmetry": 0.18, "isotope": "17O", "quadrupole_coupling_size_MHz": 7.07, "highest_NQR_line_MHz": 2.11}, "O2": {"Vzz_1e21_V_per_m2": 11.8, "asymmetry": 0.08, "isotope": "17O", "quadrupole_coupling_size_MHz": 7.29, "highest_NQR_line_MHz": 2.18}, "O3": {"Vzz_1e21_V_per_m2": 7.38, "asymmetry": 0.17, "isotope": "17O", "quadrupole_coupling_size_MHz": 4.57, "highest_NQR_line_MHz": 1.36}, "O4": {"Vzz_1e21_V_per_m2": 11.5, "asymmetry": 0.08, "isotope": "17O", "quadrupole_coupling_size_MHz": 7.1, "highest_NQR_line_MHz": 2.13}, "O5": {"Vzz_1e21_V_per_m2": 7.78, "asymmetry": 0.21, "isotope": "17O", "quadrupole_coupling_size_MHz": 4.82, "highest_NQR_line_MHz": 1.43}, "O6": {"Vzz_1e21_V_per_m2": 7.67, "asymmetry": 0.23, "isotope": "17O", "quadrupole_coupling_size_MHz": 4.75, "highest_NQR_line_MHz": 1.41}}}, "structure": {"cell": {"a": 5.206, "b": 5.526, "c": 7.458, "alpha": 89.68, "beta": 89.76, "gamma": 89.92}, "sites": [["Y", "2i", 0.0171, 0.573, 0.2484], ["Y", "2i", 0.4797, 0.07, 0.247], ["Ni", "1a", 0, 0, 0], ["Ni", "1b", 0, 0, 0.5], ["Ni", "1e", 0.5, 0.5, 0], ["Mn", "1h", 0.5, 0.5, 0.5], ["O", "2i", 0.1041, 0.0322, 0.7577], ["O", "2i", 0.1857, 0.2929, 0.0534], ["O", "2i", 0.2019, 0.3126, 0.45], ["O", "2i", 0.2973, 0.8096, 0.0505], ["O", "2i", 0.3164, 0.7924, 0.4453], ["O", "2i", 0.3986, 0.5328, 0.7432]], "relaxed_in": "r²SCAN+U (U = 2.4 eV on Ni and 1.7 eV on Mn)", "starting_structure": "a guess, made by putting other elements into another crystal's structure, and relaxing or resizing it with learned potentials"}, "ground_state": {"method": "r²SCAN+U", "program": "our DFT code", "energy_above_hull_meV_per_atom": 0, "magnetic_order": "ferromagnetic"}, "notes_on_the_results": {"notes": ["By Löwdin's projections, Mn's d orbitals hold 4.99 electrons, and dxy + dx²−y² − (dxz + dyz)/2 − dz² is +0.01, with z along the axis of Vzz. These counts move charge from anions to cations, so they compare only between sites with like neighbours, and to about 0.03 electron. A positive imbalance makes Vzz more positive, but uneven p orbitals, which aren't counted, often outweigh it.", "The gradient at Ni1, Ni2 and Ni3 is less sure than the known error says. In our repeats of gradients over 0.3 × 10²¹ V/m² that passed our other checks, our DFT code's and VASP's sizes differed by over a quarter at 17 of 48 sites of Ni and 12 of 44 of Ir, against 4% of all others.", "Where the asymmetry is near 1, Vzz's sign and axis say little.", "The remaining notes are on the crystal's structure and ground state.", "The gap depends on the magnetic order: on the k-points of the final runs in r²SCAN+U, an order with opposed spins at +11.2 meV per Ni or Mn atom has a gap about 0.3 eV wider than the given order's."]}, "run_times": {"this_property": ["Our DFT code, r²SCAN+U single point with electric field gradients (20 atoms, 192 k-points, spin-polarised): 67 s on 16 vCPUs (AMD EPYC).", "Our DFT code, r²SCAN+U single point (20 atoms, 192 k-points, spin-polarised): 1.7 min on 16 vCPUs (AMD EPYC).", "Together these used 45 vCPU-minutes."]}}